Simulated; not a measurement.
{"formula": "CH2N5Rb", "space_group": "Pnma", "property": "refractive index and optical absorption", "method": {"name": "r²SCAN+rVV10 by independent particles, moved to HSE06's gap, without excitons, local fields, phonons or spin–orbit coupling", "program": "dft", "known_error": "In our tests on 54 crystals with direct gaps over 1.2 eV, it missed the refractive index measured below the gap by 3% on average, while Abbe numbers were about a quarter too high, and absorption near the edge was often only half the measured."}, "notes": ["Local fields, which are strong in a molecule or a molecular ion, would lower the index most along its bonds, and can halve the birefringence.", "The remaining notes are on the crystal's structure and ground state.", "The gap in r²SCAN+rVV10 is typically 20 to 30% too narrow, by our tests."], "structure": {"cell": {"a": 7.227, "b": 6.769, "c": 8.946}, "sites": [["Rb", "4c", 0.0171, 0.25, 0.2005], ["C", "4c", 0.2178, 0.25, 0.7397], ["N", "4c", 0.2353, 0.25, 0.8923], ["N", "8d", 0.1842, 0.1539, 0.5155], ["N", "8d", 0.2051, 0.0859, 0.6563], ["H", "8d", 0.205, 0.6239, 0.4311]], "relaxed_in": "r²SCAN+rVV10", "starting_structure": "a calculated one from the Materials Project"}, "values": {"refractive_index_at_long_wavelengths": 1.67, "electronic_permittivity": 2.8, "refractive_index_at_589_nm": 1.7, "refractive_index_at_589_nm_by_polarisation": {"along a": 1.51, "along b": 1.78, "along c": 1.79}, "birefringence_at_long_wavelengths": 0.263, "birefringence_at_589_nm": 0.28, "abbe_number": 42, "onset_of_direct_absorption_at_1_per_μm_eV": 5.59, "onset_above_band_gap_eV": 0.05, "onset_of_direct_absorption_at_10_per_μm_eV": 5.65, "direct_absorption_at_589_nm_per_μm": 0, "efficiency_of_an_ideal_solar_cell_0.5_μm_thick_by_direct_absorption_percent": 0.0}, "ground_state": {"method": "r²SCAN+rVV10", "program": "dft", "energy_above_hull_meV_per_atom": 85, "magnetic_order": "none"}, "notes_on_the_results": {"notes": ["Every transition is moved up by 1.06 eV, which makes the least direct gap 5.55 eV, as in HSE06. That is also its band gap, to within 0.02 eV.", "The transition across r²SCAN+rVV10's least direct gap, at Γ, is forbidden or nearly so: its Kane energy 2|p|²/m is under 0.01 eV. The first transition at that point whose mean Kane energy is 1 eV or more lies 0.46 eV higher.", "Some polarisation reaches 1 per μm at 5.58 eV, and each has done so by 6.86 eV. But they don't all reach it at once until 7.06 eV. By axis, it is first reached at 6.85 eV along a, 5.58 eV along b and 5.61 eV along c.", "Up to 13 eV, the mean ε₂, smoothed by 0.1 eV, has peaks of 3.0 at 5.8 eV, 5.3 at 7.5 eV and 2.5 at 9.3 eV.", "The onsets share the error of HSE06's gap. In our tests on crystals other than halides to which it gave 4 to 6 eV, HSE06 missed 14 measured band gaps by 0.4 eV on average, nearly always too narrow, and 28 edges of absorption by as much, either way."]}, "run_times": {"this_property": ["HSE06 single point with band energies (36 atoms, 3×3×3 k-mesh, bands at 9 k-points): 27 s on 16 vCPUs (Intel Xeon).", "r²SCAN+rVV10 single point with independent-particle optics (36 atoms, 36 k-points, 18-point k-mesh for the optics, 179 bands, k·p interpolation between the k-points): 22 s on 16 vCPUs (Intel Xeon).", "r²SCAN+rVV10 single point with independent-particle optics (36 atoms, 36 k-points, 1 k-point for the optics, 59 empty bands): 14 s on 16 vCPUs (Intel Xeon).", "Together these used 17 vCPU-minutes."]}}